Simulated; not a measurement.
{"formula": "GeB4O7", "space_group": "Pmn2_1", "property": "band gap", "method": {"name": "HSE06, without phonons or spin–orbit coupling, but for the values that name the coupling", "program": "dft"}, "notes": ["Coordinates of k are in the reciprocal axes of the conventional cell."], "structure": {"cell": {"a": 10.705, "b": 4.404, "c": 4.212}, "sites": [["Ge", "2a", 0, 0.1745, 0], ["B", "4b", 0.1227, 0.6724, 0.3801], ["B", "4b", 0.2496, 0.8264, 0.8468], ["O", "2a", 0, 0.7861, 0.2727], ["O", "4b", 0.135, 0.3509, 0.2941], ["O", "4b", 0.1413, 0.7128, 0.7086], ["O", "4b", 0.2215, 0.8655, 0.2027]], "relaxed_in": "r²SCAN", "starting_structure": "a calculated one from the Alexandria database"}, "values": {"band_gap_eV": 5.61, "gap_type": "indirect", "valence_top_at": "zone-boundary point k = (0, 0.5, 0)", "conduction_bottom_at": "Γ", "least_direct_gap_eV": 6.26, "least_direct_gap_at": "Γ", "band_gap_with_spin_orbit_eV": 5.6}, "ground_state": {"method": "r²SCAN", "program": "dft", "energy_above_hull_meV_per_atom": 33, "band_gap_eV": 4.74, "magnetic_order": "none"}, "notes_on_the_results": {"notes": ["The gap with spin–orbit coupling is HSE06's, less the 0.01 eV that the coupling takes from the gap in r²SCAN on this structure."], "on_the_method": {"known_error": "In our tests on crystals other than halides to which it gave 4 to 6 eV, HSE06 missed 14 measured band gaps by 0.4 eV on average, nearly always too narrow, and 28 edges of absorption by as much, either way."}}, "run_times": {"this_property": ["HSE06 single point with band energies (24 atoms, 36 k-points, bands at 5 k-points): 26 s on 16 vCPUs (AMD EPYC).", "r²SCAN+SOC single point with band energies (24 atoms, 60 k-points, with a search for the band edges over many further k-points): 48 s on 16 vCPUs (AMD EPYC).", "Together these used 20 vCPU-minutes.", "Of these, the runs added for a study of the band edges with spin–orbit coupling (methods run: r²SCAN+SOC) used 13 vCPU-minutes.", "A calculation may also rest on runs that weren't added for it."]}}